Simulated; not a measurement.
{"formula": "Mo2Ni3Si", "space_group": "P6_3/mmc", "property": "relaxed structure and formation energy", "method": {"name": "r²SCAN", "program": "dft", "known_error": "On magnetic metals in our tests, it missed measured formation enthalpies by 0.08 eV per atom and volumes by 2% on average. Its competing phases and elements may have used any of our builds. Put on one zero, their energies agreed within 0.13 meV per atom in nine of ten, but about one magnetic run in fifty ended in another state."}, "notes": ["A learned potential took the relaxation's first steps, and DFT finished it. No distortion of lower symmetry was looked for, except any that an order of spins or orbitals brings, so the crystal may be unstable against one.", "The hull is built from a list of measured and predicted phases of these elements, in the same method. Most of those were relaxed by a learned potential and then loosely by DFT, which in a few left the potential's cell as it was.", "In our tests the cohesive energies of 22 transition metals missed by 0.4 eV per atom on average, and a compound carries its elements' errors in proportion.", "The states at the Fermi level are averaged over about 0.1 eV.", "The formation energy is relative to bcc Mo, ferromagnetic fcc Ni and diamond Si.", "The relaxed crystal is itself among the listed phases, one from the Materials Project."], "caution": "Some of these results are doubtful; see the notes after them.", "values": {"formation_energy_eV_per_atom": -0.344, "energy_above_hull_meV_per_atom": 7, "cohesive_energy_eV_per_atom": 5.33, "band_gap_eV": 0.0, "states_at_fermi_level_per_eV_per_atom": 0.72, "unenhanced_sommerfeld_coefficient_mJ_per_K2_per_mol_of_atoms": 1.7, "density_g_per_cm3": 9.11, "volume_Å3_per_atom": 12.03, "magnetic_order": "antiferromagnetic", "kind_of_order_is_decided_in_this_method": false, "net_moment_μB_per_formula_unit": 0.0, "dimensions_of_bonding": 3, "is_polar": false, "nearest_neighbours_Å": {"Ni–Ni": 2.32, "Ni–Si": 2.33, "Mo–Ni": 2.71}, "neighbours": {"Mo": "9 Ni (3 at 2.71 and 6 at 2.73 Å), 4 Mo (1 at 2.75 and 3 at 2.90 Å) and 3 Si at 2.77 Å", "Ni": "4 Ni (2 at 2.32 and 2 at 2.40 Å), 2 Si at 2.33 Å and 6 Mo (2 at 2.71 and 4 at 2.73 Å) [icosahedron]", "Si": "6 Ni at 2.33 Å and 6 Mo at 2.77 Å [icosahedron]"}, "shortest_distances_of_other_pairs_Å": {"Si–Si": 3.73}, "lowest_mixture_of_other_formulas": [{"formula": "Ni3Si", "space_group": "Pm-3m", "share_of_atoms": 0.667, "formation_energy_eV_per_atom": -0.437, "structure_is_from": "the Materials Project"}, {"formula": "Mo", "share_of_atoms": 0.333}], "energy_above_that_mixture_meV_per_atom": -53}, "structure": {"cell": {"a": 4.725, "c": 7.468}, "sites": [["Mo", "4f", "1/3", "2/3", 0.0661], ["Ni", "6h", 0.8304, 0.6608, 0.25], ["Si", "2a", 0, 0, 0]], "relaxed_in": "r²SCAN", "before_relaxation": {"source": "a calculated one from the Materials Project", "space_group": "P6_3/mmc", "cell": {"a": 4.726, "c": 7.469}, "sites": [["Mo", "4f", "1/3", "2/3", 0.0664], ["Ni", "6h", 0.8304, 0.6608, 0.25], ["Si", "2a", 0, 0, 0]]}}, "notes_on_the_results": {"notes": ["The crystal lies 7 meV per atom above another structure of this formula, one from our own calculations in space group R-3m. That structure has a formation energy of −0.351 eV per atom and 12.0 Å³ per atom, and is listed with 6 atoms in its primitive cell. On its own mesh of k-points, that structure's gap is zero in r²SCAN.", "The magnetic order is undecided, since the lowest states are too close to rank with confidence. DFT often gives a metal weak moments that the real one lacks, so this one's may not be real."]}, "run_times": {"relaxation_and_ground_state": ["The learned potential PET-OMat, first guess at the structure, which DFT may not use (12 atoms): 12 s on 4 vCPUs (AMD EPYC).", "r²SCAN single point, 6 runs (12 atoms): from 8 s (320 k-points, light settings) to 24 s (320 k-points, spin-polarised, light settings) on 4 vCPUs (AMD EPYC), summing to 95 s.", "r²SCAN single point, 17 runs (spin-polarised): from 8 s (12 atoms, 320 k-points, light settings) to 43 s (24 atoms, 256 k-points, light settings) on 16 vCPUs (AMD EPYC), summing to 4.8 min.", "r²SCAN relaxation, 2 runs (spin-polarised, 4 steps): 10 s (12 atoms, 320 k-points) and 57 s (24 atoms, 484 k-points) on 16 vCPUs (AMD EPYC).", "r²SCAN single point with band energies (24 atoms, 484 k-points, bands at 116 k-points, spin-polarised): 55 s on 16 vCPUs (AMD EPYC).", "Together these used 1.9 vCPU-hours."]}}